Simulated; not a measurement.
{"formula": "BaSn2O3", "space_group": "C2", "property": "phonon spectrum", "method": {"name": "harmonic phonons by finite displacements in r²SCAN", "program": "The DFT code for the forces and phonopy 4.13 for the dynamical matrices, with our own scripts for the force constants, their interpolation and the sums", "known_error": "In our tests of r²SCAN on insulators without moments, the highest optical frequency at Γ, without any longitudinal shift, was typically 1.3% from the measured one (91 crystals) and the entropy at 298 K 1.2% (62), with nine in ten within about 6 and 4%, but one soft polar mode was 30% too low. Those tests had phonopy's usual interpolation, and not this one, which hasn't been tested against measurement. It's least sure for the softest sound waves, which it can make too stiff or too soft, and so for the displacements, above all in layers, chains or molecules."}, "notes": ["The force constants are from frozen waves at 6 distinct wavevectors, on a superlattice that is at least 11 Å across.", "The LO–TO splitting is from Born charges and ε∞ found by perturbation theory with r²SCAN.", "The optical frequencies at Γ are without the shift of the longitudinal modes.", "The sums over the modes are given whether or not the crystal survives to each temperature, and leave out anharmonicity and thermal expansion.", "An instability between the calculated wavevectors could be missed, as could a weak one to a uniform strain.", "The Debye temperature is that of a Debye spectrum with the same mean frequency, and can lie far from the usual one, which rests on the sound waves.", "Wavevectors q are in the reciprocal axes of the conventional cell.", "The values leave out spin–orbit coupling.", "The remaining notes are on the crystal's structure and ground state.", "The gap in r²SCAN is typically 20 to 30% too narrow, by our tests."], "caution": "The crystal's structure or ground state is in some doubt; see the notes after the results.", "structure": {"cell": {"a": 10.731, "b": 5.851, "c": 8.148, "beta": 92.01}, "sites": [["Ba", "2a", 0, 0, 0], ["Ba", "2b", 0, -0.0066, 0.5], ["Sn", "4c", 0.1772, 0.5013, 0.7225], ["Sn", "4c", 0.1781, 0.4699, 0.1982], ["O", "4c", 0.1396, 0.8496, 0.7587], ["O", "4c", 0.1401, 0.1289, 0.2627], ["O", "4c", 0.163, 0.3767, 0.9549]], "relaxed_in": "r²SCAN", "starting_structure": "a calculated one from the Open Quantum Materials Database"}, "values": {"has_imaginary_modes": false, "highest_frequency_cm-1": 695, "optical_frequencies_at_gamma_cm-1": [44, 50, 64, 69, 76, 89, 92, 94, 114, 119, 138, 142, 149, 170, 188, 209, 214, 251, 262, 270, 302, 347, 351, 398, 401, 403, 409, 430, 447, 501, 540, 604, 633], "highest_longitudinal_frequency_at_gamma_cm-1": 695, "frequencies_at_zone_boundary_cm-1": {"q = (0, 0, 1/2)": [20, 24, 46, 47, 48, 64, 70, 79, 88, 96, 104, 115, 121, 125, 137, 152, 170, 191, 208, 210, 258, 262, 280, 302, 349, 370, 401, 402, 405, 408, 426, 449, 526, 526, 614, 695], "q = (1/2, 1/2, 0)": [36, 39, 43, 60, 65, 68, 73, 76, 84, 89, 96, 101, 122, 130, 146, 156, 166, 179, 207, 211, 263, 272, 277, 280, 338, 368, 393, 397, 408, 432, 477, 483, 533, 538, 613, 622], "q = (1, 0, 1/2)": [37, 42, 54, 63, 65, 68, 72, 75, 78, 96, 96, 105, 122, 133, 138, 145, 173, 180, 204, 210, 260, 268, 300, 306, 311, 359, 400, 401, 432, 442, 459, 473, 502, 522, 619, 644], "q = (1, 0, 0)": [37, 40, 47, 58, 59, 67, 68, 84, 84, 94, 96, 104, 109, 138, 141, 157, 178, 179, 205, 209, 253, 261, 303, 310, 317, 357, 400, 406, 410, 435, 459, 501, 505, 523, 604, 623], "q = (1/2, 1/2, 1/2)": [39, 44, 51, 58, 61, 66, 75, 80, 86, 90, 99, 105, 120, 127, 142, 151, 165, 177, 208, 209, 263, 268, 275, 293, 341, 361, 393, 400, 404, 439, 472, 481, 520, 536, 627, 643]}, "dispersion_cm-1": {"(ζ, 0, 0)": {"ζ = 0": [0, 0, 0, 50, 56, 64, 69, 76, 90, 92, 95, 119, 129, 140, 148, 149, 172, 188, 209, 214, 251, 262, 272, 302, 347, 352, 401, 403, 409, 424, 430, 501, 502, 540, 604, 633], "ζ = 1/2*": [24, 28, 45, 49, 61, 67, 72, 75, 85, 92, 94, 107, 131, 134, 147, 151, 174, 183, 207, 211, 253, 260, 290, 302, 334, 356, 401, 402, 414, 430, 441, 500, 503, 534, 605, 628], "ζ = 1": [37, 40, 47, 58, 59, 67, 68, 84, 84, 94, 96, 104, 109, 138, 141, 157, 178, 179, 205, 209, 253, 261, 303, 310, 317, 357, 400, 406, 410, 435, 459, 501, 505, 523, 604, 623]}, "(0, ζ, 0)": {"ζ = 0": [0, 0, 0, 44, 50, 67, 69, 81, 89, 92, 94, 114, 124, 138, 142, 155, 170, 189, 209, 214, 251, 262, 270, 307, 351, 362, 398, 401, 403, 409, 447, 501, 527, 541, 608, 633], "ζ = 1/2*": [34, 42, 47, 58, 58, 70, 71, 76, 86, 91, 93, 107, 115, 127, 152, 154, 169, 179, 209, 210, 260, 275, 275, 281, 337, 369, 395, 396, 407, 433, 470, 503, 519, 541, 615, 619], "ζ = 1": [37, 40, 47, 58, 59, 67, 68, 84, 84, 94, 96, 104, 109, 138, 141, 157, 178, 179, 205, 209, 253, 261, 303, 310, 317, 357, 400, 406, 410, 435, 459, 501, 505, 523, 604, 623]}, "(0, 0, ζ)": {"ζ = 0": [0, 0, 0, 45, 50, 64, 69, 76, 90, 92, 96, 118, 119, 138, 146, 149, 171, 188, 210, 214, 260, 262, 272, 302, 347, 371, 401, 402, 403, 409, 430, 450, 512, 540, 604, 695], "ζ = 1/4*": [13, 16, 37, 46, 50, 59, 71, 77, 88, 95, 100, 116, 121, 134, 139, 152, 171, 189, 209, 212, 259, 261, 276, 302, 348, 370, 401, 402, 404, 408, 428, 450, 516, 536, 609, 695], "ζ = 1/2": [20, 24, 46, 47, 48, 64, 70, 79, 88, 96, 104, 115, 121, 125, 137, 152, 170, 191, 208, 210, 258, 262, 280, 302, 349, 370, 401, 402, 405, 408, 426, 449, 526, 526, 614, 695]}}, "density_of_states": {"bin_width_cm-1": 40, "percent_of_modes": [4, 17, 13, 9, 6, 6, 7, 4, 3, 7, 6, 5, 3, 4, 0, 4, 1, 0]}, "mean_frequency_cm-1": 245, "mean_frequency_by_element_cm-1": {"Ba": 94, "Sn": 141, "O": 365}, "debye_temperature_of_the_mean_frequency_K": 471, "widest_gap_cm-1": 62, "branch_groups": [{"branches": 16, "range_cm-1": [0, 157], "kinetic_energy_percent": {"Sn": 51, "Ba": 36, "O": 14}}, {"branches": 2, "range_cm-1": [165, 191], "kinetic_energy_percent": {"O": 52, "Sn": 41}}, {"branches": 2, "range_cm-1": [204, 214], "kinetic_energy_percent": {"Sn": 82, "O": 13}}, {"branches": 6, "range_cm-1": [251, 371], "kinetic_energy_percent": {"O": 87, "Sn": 12}}, {"branches": 8, "range_cm-1": [392, 542], "kinetic_energy_percent": {"O": 93}}, {"branches": 2, "range_cm-1": [604, 695], "kinetic_energy_percent": {"O": 94}}], "zero_point_energy_meV_per_atom": 45.6, "vibrational_free_energy_meV_per_atom": {"50 K": 45, "100 K": 40, "200 K": 22, "298 K": -5, "600 K": -128, "1000 K": -350}, "vibrational_entropy_J_per_K_mol_atoms": {"50 K": 4.9, "100 K": 11.7, "200 K": 22.6, "298 K": 30.7, "600 K": 46.7, "1000 K": 59.1}, "isochoric_heat_capacity_J_per_K_mol_atoms": {"50 K": 7.3, "100 K": 12.7, "200 K": 18.7, "298 K": 21.4, "600 K": 23.9, "1000 K": 24.6}, "isochoric_specific_heat_at_298_K_J_per_g_K": 0.304, "mean_on_site_force_constant_N_per_m": {"Ba": 91, "Sn": 224, "O": 149}, "rms_displacement_along_one_axis_at_298_K_Å": {"Ba": 0.118, "Sn": 0.114, "O": 0.133}, "rms_displacement_along_one_axis_at_0_K_Å": {"Ba": 0.041, "Sn": 0.041, "O": 0.066}, "rms_displacement_by_axis_at_298_K_Å": {"Ba": {"a": 0.122, "b": 0.134, "c": 0.094}, "Sn": {"a": 0.115, "b": 0.108, "c": 0.119}, "O": {"a": 0.141, "b": 0.133, "c": 0.125}}}, "ground_state": {"method": "r²SCAN", "program": "dft", "energy_above_hull_meV_per_atom": 92, "magnetic_order": "none"}, "notes_on_the_results": {"notes": ["For the interpolation, each force constant, apart from the dipoles' part, which is summed by Ewald's method, is shared among its pair's periodic images, with weights that fall as the seventh power of their distance, and the shares are then adjusted to meet Born and Huang's conditions of rotational invariance and zero stress. That leaves the modes at the superlattice's own wavevectors as they were calculated.", "The zone's boundary is listed only where a wave doubles the cell. The softest mode there has 55% of its kinetic energy on Sn, 33% on Ba and 12% on O, and moves the atoms mostly along b.", "The dispersion's lines are in the reciprocal axes of the conventional cell, and run from Γ up to the wave that doubles the primitive cell. A point with * is interpolated, which is least sure for the lowest branches, and can make a real mode imaginary, or an imaginary one real. At ζ = 0 the longitudinal modes have their shift for that direction.", "The remaining notes are on the crystal's structure and ground state.", "Another structure of this formula, one from OQMD in space group C2/c, lies 8 meV per atom below the crystal."]}, "run_times": {"this_property": ["r²SCAN single point, 166 runs: from 9 s to 44 s (both of those: 12 atoms, 128 k-points) on 16 vCPUs, summing to 57 min.", "r²SCAN DFPT permittivity and Born charges with their ground state (12 atoms, 64 k-points, further k-points of its own for the field's response): 25 s on 16 vCPUs (AMD EPYC).", "phonopy, phonon spectrum and thermal properties from given force constants (12 atoms): 5 s on 4 vCPUs (AMD EPYC).", "phonopy, phonon spectrum and thermal properties from given force constants (12 atoms): 31 s on 1 vCPU (Intel Xeon).", "phonopy, phonon density of states from given force constants (12 atoms): 12 s on 1 vCPU (Intel Xeon).", "phonopy, phonon dispersion from given force constants (12 atoms): 1 s on 1 vCPU (Intel Xeon).", "Together these used 15 vCPU-hours."]}}